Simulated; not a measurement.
{"formula": "NaMnSn2Cl8", "space_group": "P2/m", "property": "Mössbauer parameters", "of": {"nucleus": "119Sn"}, "method": {"name": "r²SCAN+rVV10", "program": "dft", "known_error": "In our tests its isomer shifts missed 27 measured ones by 0.12 mm/s on average, and its splittings were typically a quarter off, and too large for tin(II)."}, "notes": ["The parameters are for atoms at rest. Velocities are for the γ ray of 23.87 keV. They are calculated without the U, on the structure and in the magnetic order that r²SCAN+U+rVV10 gave. The splitting has the sign of eQVzz, for the excited level's tabulated quadrupole moment Q of −132 mb (Stone, IAEA, INDC(NDS)-0833, 2021).", "The hyperfine field rests on the calculated magnetic order, leaves out its orbital and dipolar parts, and isn't given as a value. At Sb in Pd₂MnSb it was 15% too large (Phys. Rev. C 13, OSTI 7362589).", "The isomer shift is against CaSnO₃ or SnO₂, from the density at the nucleus by a straight line that is fitted to the measured shifts of 27 sites. How well it ranks similar crystals hasn't been tested.", "Spin–orbit coupling is left out, which can move the gradients at and beside Sn. In our tests it moved some heavy elements' by next to nothing, and Bi's in Bi₂Se₃ by over half.", "The gradients are those of the magnetic state, whose order, uneven filling of the orbitals or slight distortion can give a site a gradient or an asymmetry that the structure's symmetry forbids.", "The remaining notes are on the crystal's structure and ground state.", "r²SCAN+U+rVV10 can choose the wrong magnetic order, or give one to a crystal that really has none."], "caution": "The crystal's structure or ground state is in some doubt; see the notes after the results.", "values": {"sites": {"Sn": {"isomer_shift_mm_per_s": 3.75, "quadrupole_splitting_mm_per_s": -0.31, "Vzz_1e21_V_per_m2": 3.4, "asymmetry": 0.72, "Vzz_axis": "at 50° to its shortest bond (to Cl)", "contact_hyperfine_field_T": null}}}, "structure": {"cell": {"a": 6.081, "b": 8.11, "c": 6.346, "beta": 91.65}, "sites": [["Na", "1a", 0, 0, 0], ["Mn", "1b", 0, 0.5, 0], ["Sn", "2l", 0.5, 0.254, 0.5], ["Cl", "2m", 0.2701, 0, 0.6564], ["Cl", "2n", 0.2409, 0.5, 0.6813], ["Cl", "4o", 0.2285, 0.2709, 0.1572]], "relaxed_in": "r²SCAN+U+rVV10 (U = 1.7 eV on Mn)", "starting_structure": "a calculated one from the Alexandria database"}, "ground_state": {"method": "r²SCAN+U+rVV10", "program": "dft", "energy_above_hull_meV_per_atom": 104, "magnetic_order": "antiferromagnetic", "kind_of_order_is_decided_in_this_method": false}, "notes_on_the_results": {"notes": ["At Sn the calculation gives a contact hyperfine field of size 223.5 T.", "By Löwdin's projections, Sn's valence shell holds 1.79 s and 1.40 p electrons, of which the p orbital along the axis of Vzz holds 0.45 electrons, and the two across it 0.48 each on average. These counts move charge from anions to cations, so they compare only between sites with like neighbours, and to about 0.03 electron. In our tests an imbalance of under 0.2 electron followed the gradient poorly. In a few test crystals an s electron was worth about +3.6 mm/s of shift, and a p electron −0.4.", "The remaining notes are on the crystal's structure and ground state.", "The crystal's relaxation began in space group P-1 with 12 atoms in the primitive cell, and ended within 0.03 Å of the higher symmetry of space group P2/m.", "The magnetic order is undecided, since the lowest states are too close to rank with confidence.", "The electrons with a U may settle in several states, and this is the lowest that a search found in this cell.", "The ground state's Fermi level lies about 0.4 eV below a gap of about 2.6 eV, with 2 holes between them for every 24 atoms.", "The crystal comes out as a metal with its U, which suits insulators: a U favours moments, and an order of charges or orbitals that would open a gap can be missed."]}, "run_times": {"this_property": ["r²SCAN+rVV10 single point, 3 runs (24 atoms, spin-polarised): from 70 s (16 k-points) to 7.7 min (144 k-points) on 16 vCPUs (Intel Xeon), summing to 16 min.", "r²SCAN+rVV10 single point with electric field gradients, 2 runs (24 atoms, spin-polarised): 2.8 min (144 k-points) and 18 min (320 k-points) on 16 vCPUs.", "Together these used 9.8 vCPU-hours."]}}